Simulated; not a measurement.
{"material": "amorphous Si₉₀Ge₁₀ oxide", "family": "silicate glasses and oxynitrides", "design": {"base": "Si", "second": "Ge", "second_percent": 10, "third": null, "third_percent": 0, "fourth": null, "fourth_percent": 0, "nitrogen": 0}, "nominal_atomic_percent": {"Ge": 3.33, "O": 66.67, "Si": 30.0}, "method": "One cell of this glass, which learned potentials quenched from the melt and DFT then relaxed. One cell's values scatter about the glass's. Springs kept the hot anions from pairing. So fast a quench leaves more disorder than a real glass has, and the composition may really crystallise or unmix. VASP then calculated the cells in r²SCAN+rVV10 at one k-point, without spin. A cell counts as relaxed if no force is over 0.15 eV/Å. A learned potential proposes how the ions follow a strain or a field, and directions in which it slides are pinned. That can leave one cell's modulus a fifth too high. The moduli are Voigt's averages, an upper bound. Neighbours are counted within 1.32 times the cation's usual distance to its three nearest anions, and their means are over the cations. The mean bond length averages each kind of bond's median. The formation energy is from the elements' crystals and molecules, whose runs had their own cutoff and k-meshes, with no correction. The electrons' responses are plain r²SCAN's. The spectrum is of independent electrons on a finer mesh, with the empty bands raised by HSE06's shift. Tauc's line is fitted where α is 30,000 to 100,000 per cm, and no gap is given where it ends well below the cells' lowest transitions. The index is at 633 nm, from ε∞ in a finite field, with that spectrum's dispersion.", "check_against_measurements": {"summary": "Against measurements on dense films and bulk glasses of oxides and oxynitrides, this method's mean error, and its root-mean-square error in a change, were: density 1% low and 5% (45 cases); Young's modulus 18% low and 21% (29 cases); index 1% high and 3% (34 cases); dielectric constant κ 3% low and 37% (76 cases); Tauc gap 13% low and 23% (31 cases, and 1 with no value). Over amorphous materials of all sorts, they were 1% high and 2% for 50 bond lengths, and 1% high and 13% for 53 coordination numbers. No formation energy or thermal conductivity was compared.", "properties": {"density": {"bar": "met", "least_change_taken_as_resolved": "12%"}, "Young's modulus": {"bar": "missed, with an error in a change of 21% (23% among films), against a bar of 11% and 64% for predicting no change", "least_change_taken_as_resolved": "26%"}, "refractive index": {"bar": "missed, with an error in a change of 4.1% among films, against a bar of 3.5% and 19% for predicting no change", "least_change_taken_as_resolved": "7%"}, "dielectric constant κ": {"bar": "missed, with an error in a change of 37% (45% among films), against a bar of 15% and 90% for predicting no change", "least_change_taken_as_resolved": "57%"}, "Tauc gap": {"bar": "missed, with an error in a change of 23%, against a bar of 9% and 39% for predicting no change", "least_change_taken_as_resolved": "26%"}, "mean bond length": {"bar": "missed, with an error in a change of 2.7% among films, against a bar of 2% and 22% for predicting no change", "least_change_taken_as_resolved": "4%"}, "mean coordination number": {"bar": "missed, with an error in a change of 13% (15% among films), against a bar of 10% and 69% for predicting no change", "least_change_taken_as_resolved": "17%"}}}, "atoms_in_the_cell": {"Ge": 3, "O": 66, "Si": 30}, "density_g_per_cm3": 2.354, "youngs_modulus_gpa": 74.854, "mean_coordination": 4.0, "mean_bond_length_angstrom": 1.634, "formation_energy_ev_per_atom": -2.844, "bulk_modulus_gpa": 46.529, "shear_modulus_gpa": 30.382, "failures": [], "structure_from_the_learned_potential": {"cubic_cell_side_angstrom": 11.447, "positions_angstrom": {"Ge": [[3.98, 5.577, 2.253], [10.581, 5.171, 3.24], [6.825, 7.795, 7.044]], "O": [[8.31, 4.136, 2.103], [6.567, 9.458, 6.406], [3.629, 7.156, 9.805], [5.519, 0.556, 3.234], [10.42, 6.278, 9.126], [9.749, 5.758, 4.642], [9.895, 7.352, 6.606], [1.204, 1.307, 3.228], [9.38, 9.13, 1.525], [9.172, 9.402, 10.329], [8.367, 0.123, 5.635], [5.061, 9.485, 2.772], [6.933, 10.679, 9.88], [4.707, 6.885, 3.158], [7.489, 6.991, 5.613], [5.206, 5.035, 1.143], [4.478, 2.317, 7.752], [10.379, 11.289, 0.233], [10.675, 1.38, 4.875], [8.407, 1.877, 3.646], [4.391, 0.381, 10.376], [2.71, 9.005, 0.062], [10.746, 3.423, 3.268], [0.756, 5.624, 2.805], [3.06, 1.054, 1.197], [9.23, 0.438, 9.346], [7.565, 10.364, 2.91], [9.66, 4.866, 11.194], [4.904, 9.335, 10.191], [0.096, 9.072, 11.373], [1.345, 3.229, 4.852], [0.367, 1.53, 9.777], [9.661, 2.228, 11.114], [6.126, 3.116, 3.268], [5.938, 10.877, 0.809], [6.551, 0.512, 7.482], [3.279, 4.578, 3.461], [6.832, 3.254, 7.534], [9.77, 6.125, 1.997], [9.122, 8.357, 4.076], [4.974, 7.745, 0.735], [1.342, 10.629, 1.681], [5.891, 1.877, 5.506], [4.994, 2.488, 0.186], [0.489, 4.165, 9.958], [5.832, 5.963, 10.004], [2.709, 5.981, 1.14], [7.092, 7.903, 2.444], [7.181, 1.781, 10.131], [7.985, 7.396, 8.343], [1.217, 7.988, 1.953], [8.881, 2.767, 6.06], [3.446, 4.054, 6.063], [3.716, 2.194, 4.171], [8.481, 10.091, 7.821], [2.667, 2.528, 10.497], [9.154, 2.966, 8.68], [1.997, 3.108, 8.114], [7.552, 6.243, 0.551], [7.302, 1.891, 1.291], [5.318, 7.114, 7.645], [8.801, 5.106, 7.368], [7.019, 4.014, 11.144], [3.975, 4.912, 8.436], [0.557, 1.685, 0.864], [0.39, 6.244, 0.063]], "Si": [[8.765, 1.906, 9.805], [7.586, 2.784, 2.609], [4.008, 8.248, 10.947], [8.775, 5.296, 1.03], [8.439, 10.474, 9.379], [8.33, 8.92, 2.752], [6.047, 10.736, 2.426], [10.958, 1.263, 11.171], [5.551, 10.718, 10.683], [5.292, 1.933, 4.024], [10.978, 5.397, 10.415], [1.561, 0.783, 1.758], [1.366, 9.21, 0.916], [9.333, 6.542, 7.93], [1.186, 6.437, 1.469], [7.468, 10.794, 6.765], [0.251, 2.337, 4.043], [5.48, 8.002, 2.283], [10.086, 9.703, 0.181], [9.074, 7.143, 5.188], [3.726, 1.583, 11.257], [3.469, 3.604, 7.617], [2.923, 3.534, 4.628], [6.575, 2.506, 11.434], [5.924, 1.974, 7.107], [1.351, 2.835, 9.585], [8.416, 3.558, 7.378], [4.69, 6.284, 8.91], [6.274, 5.421, 11.439], [9.062, 1.497, 5.076]]}}, "structure_relaxed_by_dft": {"cubic_cell_side_angstrom": 11.43, "positions_angstrom": {"Ge": [[3.985, 5.558, 2.246], [10.56, 5.162, 3.235], [6.801, 7.782, 7.033]], "O": [[8.291, 4.147, 2.108], [6.543, 9.448, 6.4], [3.615, 7.141, 9.8], [5.518, 0.566, 3.22], [10.402, 6.275, 9.12], [9.733, 5.747, 4.643], [9.874, 7.354, 6.603], [1.203, 1.309, 3.229], [9.373, 9.104, 1.522], [9.181, 9.372, 10.302], [8.345, 0.128, 5.622], [5.054, 9.474, 2.774], [6.94, 10.651, 9.859], [4.699, 6.869, 3.158], [7.471, 6.979, 5.602], [5.216, 5.022, 1.139], [4.464, 2.309, 7.755], [10.35, 11.272, 0.248], [10.655, 1.374, 4.876], [8.389, 1.877, 3.635], [4.397, 0.384, 10.354], [2.722, 9.001, 0.079], [10.717, 3.41, 3.259], [0.758, 5.592, 2.794], [3.063, 1.055, 1.194], [9.226, 0.43, 9.33], [7.56, 10.349, 2.907], [9.653, 4.856, 11.189], [4.907, 9.316, 10.171], [0.111, 9.065, 11.357], [1.333, 3.234, 4.851], [0.36, 1.518, 9.762], [9.64, 2.227, 11.101], [6.107, 3.123, 3.266], [5.939, 10.861, 0.802], [6.548, 0.517, 7.484], [3.273, 4.561, 3.45], [6.813, 3.26, 7.528], [9.751, 6.138, 2.005], [9.117, 8.349, 4.075], [4.973, 7.727, 0.736], [1.348, 10.614, 1.691], [5.88, 1.871, 5.502], [4.99, 2.498, 0.181], [0.485, 4.152, 9.944], [5.823, 5.952, 9.976], [2.715, 5.964, 1.129], [7.086, 7.885, 2.446], [7.165, 1.777, 10.102], [7.961, 7.396, 8.34], [1.223, 7.968, 1.958], [8.857, 2.775, 6.042], [3.445, 4.047, 6.054], [3.699, 2.18, 4.168], [8.482, 10.072, 7.793], [2.662, 2.521, 10.473], [9.144, 2.956, 8.658], [1.979, 3.093, 8.091], [7.548, 6.253, 0.533], [7.294, 1.897, 1.283], [5.293, 7.091, 7.625], [8.779, 5.111, 7.359], [7.027, 4.016, 11.115], [3.95, 4.896, 8.436], [0.557, 1.683, 0.866], [0.397, 6.238, 0.059]], "Si": [[8.752, 1.898, 9.785], [7.568, 2.791, 2.605], [4.008, 8.235, 10.934], [8.763, 5.304, 1.032], [8.443, 10.443, 9.355], [8.324, 8.903, 2.75], [6.043, 10.723, 2.42], [10.936, 1.258, 11.16], [5.555, 10.699, 10.658], [5.279, 1.934, 4.021], [10.963, 5.389, 10.4], [1.566, 0.784, 1.762], [1.374, 9.196, 0.927], [9.311, 6.545, 7.928], [1.192, 6.418, 1.466], [7.452, 10.78, 6.753], [0.245, 2.334, 4.043], [5.472, 7.99, 2.285], [10.076, 9.681, 0.183], [9.058, 7.135, 5.184], [3.727, 1.585, 11.236], [3.454, 3.593, 7.607], [2.912, 3.527, 4.622], [6.571, 2.511, 11.406], [5.91, 1.973, 7.104], [1.342, 2.823, 9.565], [8.398, 3.563, 7.366], [4.666, 6.27, 8.896], [6.273, 5.421, 11.41], [9.041, 1.5, 5.065]]}}, "run_times": ["melt and quench on the learned potential PET-MAD-S 1.6, 6 runs (99 to 102 atoms): 3,213 to 9,575 s each on 4 vCPUs (AMD EPYC, Intel Xeon).", "r²SCAN+rVV10 relaxation in VASP, 6 runs (99 to 102 atoms): 372 to 857 s each on 16 vCPUs (AMD EPYC, Intel Xeon).", "r²SCAN response to a field in VASP, 4 runs (99 to 102 atoms): 857 to 1,928 s each on 16 vCPUs (AMD EPYC, Intel Xeon).", "r²SCAN response to a field in VASP (again, by damped steps, as the Born charges had missed their sum rule), 3 runs (99 to 102 atoms): 2,277 to 3,435 s each on 16 vCPUs (AMD EPYC).", "r²SCAN+rVV10 force constants in VASP, 4 runs (99 to 102 atoms): 1,037 to 1,631 s each on 16 vCPUs (AMD EPYC, Intel Xeon).", "r²SCAN+rVV10 elastic constants in VASP, 6 runs (99 to 102 atoms): 1,456 to 2,350 s each on 16 vCPUs (AMD EPYC, Intel Xeon).", "HSE06 levels in VASP, 4 runs (99 to 102 atoms): 140 to 184 s each on 16 vCPUs (AMD EPYC, Intel Xeon).", "r²SCAN optical spectrum in VASP, 4 runs (99 to 102 atoms): 496 to 664 s each on 16 vCPUs (AMD EPYC, Intel Xeon)."]}